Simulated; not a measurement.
{"material": "amorphous SiO₂/largely crystalline HfO₂ with an oxide layer of 75% Ta and 25% Gd", "family": "dipole layers between amorphous silica and largely crystalline hafnia", "design": {"dopant": "Gd", "codopant": "Ta", "share": 75}, "added_cations_1e14_per_cm2": {"Gd": 1.81, "Ta": 5.44}, "method": "Learned potentials made this structure. NEP89 quenched the two films, and PET-MAD relaxed them, and then, with every mass set to 25 u, melted the middle of the stack at 5000 K, held it at 3200 K for 4.5 ps, cooled it to 1400 K in 9 ps and then to 100 K, and relaxed it. r²SCAN in VASP at 420 eV (PAW, Γ point, dipole correction) then relaxed it for up to 12 steps, towards 0.12 eV/Å. Atoms tagged 0 stayed where the potentials put them, and those tagged 2 moved as one body. A threshold shift is the vacuum step of a blank, which is the same stack with a layer of HfO₂, less this stack's. The learned potential is poor for open 4f shells, so it melted Y in place of Gd, and only the DFT relaxation tells the two apart. There Gd is trivalent, with its 4f electrons held in the core, so their levels are left out of the gap. Our DFT code has no PAW file of Eu, Gd or Yb with 4f in the core, so VASP calculated these cells. The undoped ones are our DFT code's.", "check_against_measurements": "This method missed its check: for six elements, differences between mean shifts were 0.32 V off, where 0.25 was allowed and predicting no change gives 0.44. That supports a large change's direction, and not its size. The other quantities are unchecked. Measured with Gd alone, in other stacks: about −0.35 V from a cap of unknown dose, though +0.11 V without the gate's silicon overlayer (Caraveo-Frescas et al., Applied Physics Letters, 2012).", "limits": "There is no silicon channel, gate metal or fixed charge, and the layer was put at the interface by hand. The potentials have no explicit long-range electrostatics. PET-MAD's energies favour large dipoles more than r²SCAN's do, so it probably exaggerates differences between layers. The slab's free faces can set its gap. The melt's height is fixed by an assumed volume for each oxide, which the added thickness mostly repeats.", "note": "This is one small glass. Its step scatters from glass to glass by 0.6 to 1.2 V, depending on the layer, so only the mean of many is a prediction. A state's shares are of its weight inside VASP's PAW spheres, and another division would give other shares.", "zero_of_the_shifts": "The blank only adds HfO₂ to HfO₂, which should shift nothing, yet its vacuum step lies 0.26 ± 0.05 V from that of the stack with no layer, for an unknown cause. So the zero of these shifts is unsure by about that much, and those from the blank were mostly more negative than the measured ones. This layer's mean shift is negative from the blank and positive from the stack with no layer, so the calculation doesn't show which way it moves a threshold.", "threshold_shift_of_all_cells_V": {"mean": -0.2, "standard_error": 0.069, "cells": 125, "mean_from_the_stack_with_no_layer": 0.067}, "r2SCAN": {"vacuum_step_hafnia_less_silica_eV": -0.166, "slab_gap_eV": 3.698, "highest_filled_state_shares": {"Si": 0.0, "O": 0.95, "Hf": 0.05, "Gd": 0.0, "Ta": 0.0}, "lowest_empty_state_shares": {"Si": 0.01, "O": 0.16, "Hf": 0.01, "Gd": 0.05, "Ta": 0.77}, "threshold_shift_V": -0.686, "largest_force_left_eV_per_angstrom": 0.084, "dopants": {"Gd": {"effective_coordination_number": 4.9, "oxygen_bond_angstrom": 2.232, "share_of_its_oxygens_on_Si": 0.2, "share_of_its_oxygens_on_Hf": 0.3}, "Ta": {"effective_coordination_number": 4.86, "oxygen_bond_angstrom": 1.937, "share_of_its_oxygens_on_Si": 0.14, "share_of_its_oxygens_on_Hf": 0.64}}, "Si_O_Si_bridges": 45, "oxygens_on_one_Si": 6, "O_O_bonds": 0}, "structure_from_the_learned_potentials": {"cell_angstrom": [10.5, 10.5, 30.0], "elements": "Si O Si O O O O O O Si O O O O Si Si O Si O Si O O O O Si O Si Si O O Si O O Si Si Si O O O Si O Si O O O Si Si Si Si O O O O O O O O O O O Si Si O O Si O O Si O O O O O O O Hf Hf O O Hf O O O Hf O O Hf O Hf O O Hf O Hf O O Hf Hf O O Hf O O Hf O O O O Hf Hf Hf O O O O O Hf O Hf O O O O O O O O Hf Hf O O O Hf Hf Hf O O O O O O Hf Hf O O O O O O Gd O O Ta O O Ta Ta Ta O O Ta O O O Ta O O Gd O O", "tags": "00010100001101010001111001111001111101100101001000011001000111011110001111212111112121212121211111221211212122221112212222211211122122121222122211111111111111111111111111", "positions_angstrom": [[9.522, 5.212, 6.582], [1.116, 10.161, 7.792], [8.882, 2.516, 6.575], [9.847, 8.246, 12.896], [2.77, 6.05, 5.749], [6.917, 0.39, 13.096], [8.828, 3.955, 5.798], [6.67, 3.954, 9.148], [2.35, 8.626, 5.867], [1.227, 9.735, 6.202], [8.97, 10.196, 14.488], [8.22, 3.45, 12.913], [7.623, 1.512, 6.308], [4.247, 8.332, 10.199], [9.323, 7.994, 6.521], [3.368, 4.376, 9.334], [2.025, 3.406, 5.487], [4.542, 7.228, 9.032], [2.175, 1.933, 7.538], [2.177, 0.469, 12.813], [8.548, 1.153, 10.868], [0.734, 1.803, 9.654], [0.85, 10.347, 13.492], [5.944, 7.46, 8.214], [6.15, 8.318, 6.834], [2.825, 9.731, 11.94], [9.257, 7.062, 11.955], [0.03, 8.159, 9.519], [2.873, 0.162, 9.514], [8.635, 5.38, 7.949], [1.447, 2.0, 6.08], [7.055, 9.835, 10.643], [6.06, 1.877, 11.04], [7.375, 10.197, 14.552], [9.318, 4.172, 11.949], [1.274, 2.747, 10.888], [1.71, 0.561, 5.359], [4.291, 3.114, 9.629], [3.215, 8.204, 15.538], [3.375, 7.465, 6.318], [9.518, 6.581, 5.739], [7.086, 0.727, 11.542], [7.717, 8.217, 6.414], [4.305, 5.753, 9.746], [3.365, 7.484, 7.943], [2.111, 4.739, 6.463], [10.259, 9.282, 14.08], [8.258, 4.146, 8.924], [6.875, 0.624, 7.474], [3.033, 4.495, 7.758], [9.944, 7.774, 8.028], [6.851, 8.672, 14.988], [0.14, 3.283, 11.87], [5.924, 9.937, 6.926], [8.842, 2.826, 8.173], [9.819, 9.533, 10.0], [4.935, 7.755, 5.862], [0.576, 4.932, 6.961], [10.242, 9.147, 5.833], [1.617, 8.372, 9.857], [8.448, 10.323, 9.884], [5.807, 2.627, 9.614], [5.98, 1.523, 8.466], [10.056, 7.012, 10.529], [2.869, 9.277, 10.383], [8.816, 4.349, 10.414], [7.686, 7.177, 11.674], [1.67, 0.915, 8.69], [10.326, 1.927, 6.203], [8.086, 10.448, 8.319], [2.07, 4.057, 10.26], [0.19, 8.494, 15.419], [5.235, 9.071, 17.602], [5.406, 3.736, 20.555], [1.457, 4.674, 24.636], [10.492, 7.445, 17.092], [8.462, 6.118, 23.106], [1.353, 3.526, 20.534], [1.141, 1.011, 21.071], [10.22, 7.61, 20.459], [5.484, 2.934, 14.952], [6.804, 7.152, 19.027], [6.705, 2.283, 22.63], [10.061, 2.497, 20.434], [1.451, 2.23, 24.573], [8.306, 6.395, 21.035], [3.206, 3.526, 24.212], [4.014, 6.65, 18.866], [6.707, 3.533, 24.216], [8.655, 8.945, 20.476], [4.96, 9.924, 24.633], [1.423, 10.333, 19.529], [10.204, 7.526, 22.615], [3.302, 7.596, 20.514], [10.305, 0.959, 18.966], [10.063, 6.347, 18.941], [6.922, 7.854, 17.14], [4.702, 0.037, 19.011], [6.71, 10.253, 22.819], [8.463, 9.93, 24.63], [6.725, 2.025, 20.417], [3.21, 4.997, 22.821], [2.992, 9.142, 18.673], [6.649, 8.266, 20.678], [10.207, 10.252, 22.809], [1.563, 6.222, 20.725], [3.205, 2.276, 22.625], [7.271, 4.543, 18.28], [4.96, 0.867, 23.11], [10.21, 8.779, 24.199], [1.458, 0.864, 23.098], [10.199, 2.28, 22.619], [6.72, 10.197, 19.669], [3.049, 4.062, 18.783], [5.241, 6.928, 16.293], [8.458, 2.238, 24.582], [4.96, 6.115, 23.109], [5.425, 1.95, 18.743], [3.212, 8.778, 24.203], [6.72, 7.531, 22.624], [3.214, 7.524, 22.62], [3.212, 10.249, 22.812], [4.954, 4.676, 24.641], [6.623, 5.836, 14.05], [8.55, 1.045, 20.968], [1.46, 7.482, 24.568], [8.177, 9.395, 17.469], [1.301, 4.939, 19.029], [6.837, 5.157, 20.176], [8.47, 7.487, 24.581], [6.709, 5.003, 22.827], [4.912, 1.146, 21.01], [8.458, 0.871, 23.104], [1.459, 6.11, 23.102], [3.473, 2.825, 20.281], [4.953, 2.233, 24.586], [1.495, 8.739, 20.774], [4.965, 7.483, 24.579], [8.459, 4.681, 24.637], [10.209, 4.997, 22.816], [5.205, 6.465, 21.054], [6.715, 8.78, 24.209], [10.206, 3.527, 24.208], [1.461, 9.924, 24.623], [0.215, 5.354, 16.704], [4.74, 9.02, 20.561], [9.612, 5.612, 12.612], [6.68, 0.749, 15.578], [2.96, 1.144, 19.235], [5.814, 6.301, 11.851], [4.8, 9.873, 14.214], [4.168, 0.938, 16.687], [6.647, 4.051, 13.819], [8.141, 3.589, 20.627], [2.103, 1.72, 11.79], [9.01, 4.747, 17.286], [3.636, 7.756, 17.426], [4.856, 8.049, 14.657], [10.08, 3.736, 18.644], [10.462, 8.94, 18.669], [8.656, 10.354, 19.017], [8.206, 3.749, 15.932], [4.41, 7.26, 13.088], [8.515, 6.626, 16.776], [4.646, 1.102, 14.999], [3.044, 1.18, 13.994], [7.937, 1.596, 18.527], [6.644, 2.54, 17.068], [5.629, 4.199, 12.319], [1.872, 6.982, 17.616]]}, "structure_after_r2SCAN": {"cell_angstrom": [10.5, 10.5, 30.0], "elements": "Si O Si O O O O O O Si O O O O Si Si O Si O Si O O O O Si O Si Si O O Si O O Si Si Si O O O Si O Si O O O Si Si Si Si O O O O O O O O O O O Si Si O O Si O O Si O O O O O O O Hf Hf O O Hf O O O Hf O O Hf O Hf O O Hf O Hf O O Hf Hf O O Hf O O Hf O O O O Hf Hf Hf O O O O O Hf O Hf O O O O O O O O Hf Hf O O O Hf Hf Hf O O O O O O Hf Hf O O O O O O Gd O O Ta O O Ta Ta Ta O O Ta O O O Ta O O Gd O O", "tags": "00010100001101010001111001111001111101100101001000011001000111011110001111212111112121212121211111221211212122221112212222211211122122121222122211111111111111111111111111", "positions_angstrom": [[9.522, 5.212, 6.582], [1.116, 10.161, 7.792], [8.882, 2.516, 6.575], [9.652, 8.288, 12.865], [2.77, 6.05, 5.749], [6.965, 0.476, 13.08], [8.828, 3.955, 5.798], [6.67, 3.954, 9.148], [2.35, 8.626, 5.867], [1.227, 9.735, 6.202], [8.9, 10.244, 14.537], [8.26, 3.407, 12.907], [7.623, 1.512, 6.308], [4.229, 8.342, 10.185], [9.323, 7.994, 6.521], [3.368, 4.378, 9.328], [2.025, 3.406, 5.487], [4.542, 7.228, 9.032], [2.175, 1.933, 7.538], [2.097, 0.472, 12.815], [8.555, 1.198, 10.821], [0.75, 1.812, 9.662], [0.701, 10.367, 13.352], [5.944, 7.46, 8.214], [6.15, 8.318, 6.834], [2.78, 9.744, 11.942], [9.182, 7.055, 11.922], [0.028, 8.165, 9.522], [2.876, 0.161, 9.505], [8.635, 5.38, 7.949], [1.447, 2.0, 6.08], [7.087, 9.852, 10.661], [6.054, 1.875, 11.018], [7.3, 10.285, 14.558], [9.322, 4.169, 11.951], [1.291, 2.758, 10.899], [1.71, 0.561, 5.359], [4.289, 3.115, 9.604], [3.099, 8.447, 15.45], [3.375, 7.465, 6.318], [9.518, 6.581, 5.739], [7.108, 0.766, 11.531], [7.717, 8.217, 6.414], [4.29, 5.751, 9.734], [3.365, 7.484, 7.943], [2.111, 4.739, 6.463], [10.139, 9.323, 14.021], [8.258, 4.146, 8.924], [6.875, 0.624, 7.474], [3.033, 4.495, 7.758], [9.944, 7.774, 8.028], [6.74, 8.759, 14.956], [0.171, 3.314, 11.876], [5.924, 9.937, 6.926], [8.842, 2.826, 8.173], [9.838, 9.556, 9.986], [4.935, 7.755, 5.862], [0.576, 4.932, 6.961], [10.242, 9.147, 5.833], [1.617, 8.372, 9.842], [8.464, 10.34, 9.882], [5.802, 2.63, 9.609], [5.98, 1.523, 8.466], [10.051, 7.029, 10.534], [2.861, 9.28, 10.39], [8.837, 4.333, 10.405], [7.629, 7.096, 11.554], [1.67, 0.915, 8.69], [10.326, 1.927, 6.203], [8.086, 10.448, 8.319], [2.08, 4.067, 10.261], [0.134, 8.525, 15.326], [5.118, 9.118, 17.552], [5.328, 3.833, 20.509], [1.35, 4.765, 24.531], [10.371, 7.486, 16.974], [8.355, 6.21, 23.001], [1.215, 3.574, 20.488], [0.973, 1.056, 20.961], [10.07, 7.651, 20.338], [5.328, 3.018, 14.941], [6.662, 7.24, 18.967], [6.598, 2.374, 22.525], [9.937, 2.543, 20.348], [1.343, 2.322, 24.468], [8.237, 6.455, 20.925], [3.099, 3.618, 24.107], [3.824, 6.739, 18.794], [6.6, 3.624, 24.112], [8.509, 8.995, 20.366], [4.853, 10.016, 24.528], [1.268, 10.391, 19.423], [10.097, 7.617, 22.51], [3.164, 7.677, 20.439], [10.145, 1.006, 18.864], [10.023, 6.34, 18.824], [6.772, 7.918, 17.083], [4.557, 0.101, 18.908], [6.603, 10.344, 22.714], [8.356, 10.022, 24.525], [6.611, 2.106, 20.366], [3.103, 5.088, 22.716], [2.822, 9.237, 18.506], [6.48, 8.366, 20.598], [10.1, 10.344, 22.704], [1.446, 6.293, 20.668], [3.098, 2.367, 22.52], [7.149, 4.637, 18.212], [4.853, 0.959, 23.005], [10.103, 8.871, 24.094], [1.351, 0.956, 22.993], [10.092, 2.371, 22.514], [6.561, 10.28, 19.601], [2.972, 4.115, 18.764], [5.088, 7.032, 16.184], [8.351, 2.329, 24.477], [4.853, 6.207, 23.004], [5.199, 2.077, 18.774], [3.104, 8.87, 24.098], [6.613, 7.622, 22.519], [3.107, 7.616, 22.515], [3.105, 10.34, 22.707], [4.847, 4.768, 24.536], [6.696, 5.824, 14.004], [8.429, 1.115, 20.876], [1.352, 7.574, 24.463], [7.999, 9.476, 17.376], [1.232, 4.952, 19.066], [6.744, 5.244, 20.106], [8.363, 7.578, 24.476], [6.602, 5.095, 22.722], [4.805, 1.221, 20.95], [8.351, 0.963, 22.999], [1.352, 6.202, 22.997], [3.449, 2.85, 20.217], [4.846, 2.325, 24.481], [1.362, 8.793, 20.638], [4.858, 7.575, 24.474], [8.352, 4.773, 24.532], [10.102, 5.089, 22.711], [5.102, 6.574, 20.959], [6.608, 8.872, 24.104], [10.098, 3.618, 24.103], [1.354, 10.016, 24.518], [-0.033, 5.46, 16.378], [4.567, 9.105, 20.436], [9.582, 5.624, 12.598], [6.584, 0.858, 15.539], [2.829, 1.178, 19.208], [5.763, 6.193, 11.905], [4.793, 10.032, 14.048], [4.155, 0.988, 16.706], [6.737, 4.023, 13.916], [8.046, 3.653, 20.517], [2.134, 1.739, 11.798], [8.923, 4.811, 17.186], [3.478, 7.832, 17.322], [4.736, 8.21, 14.581], [10.018, 3.785, 18.503], [10.313, 8.953, 18.564], [8.491, 10.417, 18.927], [7.989, 3.85, 15.81], [4.349, 7.283, 13.073], [8.372, 6.718, 16.797], [4.541, 1.194, 14.982], [2.857, 1.144, 14.09], [7.737, 1.674, 18.457], [6.393, 2.696, 17.08], [5.683, 4.089, 12.397], [1.743, 6.986, 17.394]]}, "run_times": ["melt and quench of 2 cells with the learned potential PET-MAD, 64 runs (170 atoms): 2,797 to 6,468 s each on 4 vCPUs (AMD EPYC, Intel Xeon).", "r²SCAN relaxation in VASP, 127 runs (170 atoms): 1,144 to 11,300 s each on 16 vCPUs (AMD EPYC, Intel Xeon).", "HSE06 single point in VASP, 4 runs (170 atoms): 1,618 to 2,633 s each on 16 vCPUs (AMD EPYC)."]}